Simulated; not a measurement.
{"formula": "CaSi(PO4)2", "space_group": "C2/m", "property": "elastic stiffness", "method": {"name": "r²SCAN, from the stresses under strains of about 1% with the atoms relaxed, at 0 K", "program": "dft", "known_error": "In our tests of r²SCAN on semiconductors and insulators without moments, the bulk modulus was typically 6% from the measured one (167 crystals), and the shear modulus 4%, mostly too high (57)."}, "notes": ["The constants are the independent ones, in Voigt's notation, with x along a and y in the plane of a and b.", "The first three moduli are a polycrystal's, as Hill's means of Reuss's and Voigt's bounds, and they give the sound speeds and the Debye temperature. The hydrostatic bulk modulus is a single crystal's, in the limit of zero pressure. The minimum conductivity is Cahill's estimate of what vibrations alone would carry in the same solid fully disordered, at high temperature, and isn't the crystal's.", "An elastically stable crystal can still have unstable vibrations.", "The remaining notes are on the crystal's structure and ground state.", "The gap in r²SCAN is typically 20 to 30% too narrow, by our tests."], "values": {"bulk_modulus_GPa": 102, "shear_modulus_GPa": 75.3, "young_modulus_GPa": 181, "poisson_ratio": 0.2, "elastically_stable": true, "elastic_constants_GPa": {"C11": 179, "C12": 89.1, "C13": 34.2, "C22": 352, "C23": 54.8, "C33": 146, "C44": 79.3, "C55": 61.6, "C66": 90.3, "C15": -26.0, "C25": -25.4, "C35": -13.9, "C46": -19.8}, "density_g_per_cm3": 3.25, "hydrostatic_bulk_modulus_GPa": 88.4, "bulk_modulus_bounds_GPa": [88.4, 115], "shear_modulus_bounds_GPa": [71.1, 79.5], "universal_anisotropy_index": 0.89, "bulk_over_shear_modulus": 1.35, "young_moduli_along_x_y_z_GPa": [148, 296, 133], "linear_compressibilities_along_x_y_z_per_TPa": [4.47, 1.08, 5.76], "longitudinal_sound_speed_km_per_s": 7.88, "transverse_sound_speed_km_per_s": 4.81, "mean_sound_speed_km_per_s": 5.31, "debye_temperature_K": 712, "minimum_lattice_thermal_conductivity_W_per_m_K": 2.0}, "structure": {"cell": {"a": 7.652, "b": 4.995, "c": 6.903, "beta": 93.08}, "sites": [["Ca", "2a", 0, 0, 0], ["Si", "2c", 0, 0, 0.5], ["P", "4i", 0.3628, 0, 0.7119], ["O", "4i", 0.2223, 0, 0.5475], ["O", "4i", 0.3015, 0, 0.9148], ["O", "8j", 0.0217, 0.2465, 0.313]], "relaxed_in": "r²SCAN", "starting_structure": "a calculated one from the Open Quantum Materials Database"}, "ground_state": {"method": "r²SCAN", "program": "dft", "energy_above_hull_meV_per_atom": 17, "magnetic_order": "none"}, "run_times": {"this_property": ["r²SCAN relaxation in a fixed cell for the elastic constants, 9 runs (12 atoms, 144 k-points): from 5 s (2 steps) to 17 s (6 steps) on 16 vCPUs (AMD EPYC), summing to 1.7 min."]}}